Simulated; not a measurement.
{"formula": "Y4CoAg3", "space_group": "P4/mmm", "property": "orbital make-up of the electronic states", "method": {"name": "r²SCAN, with Löwdin's projections of the states", "program": "our DFT code", "known_error": "In our tests on 61 crystals, our DFT code and VASP agreed within 0.05 eV on a centre and 1 point on a share nine times in ten, but another choice of orbitals often changes a share by 10 to 60% of itself, and typically moves a centre by 0.1 eV, or by 0.3 for an early metal's d and 0.7 for a metal's p."}, "notes": ["Our DFT code projects the states on free atoms' orbitals, made orthogonal by Löwdin's method, and our own script averages over energy, so counts and shares are approximate.", "A shell's centre is the mean energy of the middle 80% of its filled states, over all its element's atoms, and its marks are the means around their 10% and 90% points. Its count includes its share of the bonds, so a formally empty shell has one too.", "Energies are from the Fermi level, and states are counted down to −12 eV, or −17 for Y 4d. A shell may have gaps between its marks, so its centre is a mean and needn't be a level. Weight in a distant band can pull a mark far out, and the centre too.", "Densities of states are of both spins, and are converged to about 5%, except beside narrow peaks and in dips. Those at the Fermi level are averaged over about 0.1 eV, so beside a steep edge they take in its tail.", "The rest of the states lies in shells that aren't named, such as most elements' outer s, or in no orbital, as between the atoms. Most metals' empty p shells aren't projected on, so their neighbours' counts and shares take in part of that weight.", "The d shell of Y is wide enough to take in part of the neighbours' states, so its weight in the filled states and at the Fermi level can be too high.", "The remaining notes are on the crystal's structure and ground state.", "r²SCAN puts the magnetic metals Cr, Fe and Co too low in energy beside many of their compounds, so one that has been made can seem unstable, most of all where that element is among its competing phases.", "r²SCAN can give a metal moments that are too large, or that the real one lacks, and can choose the wrong order."], "caution": "The crystal's structure or ground state is in some doubt; see the notes after the results.", "structure": {"cell": {"a": 3.551, "c": 14.456}, "sites": [["Y", "2g", 0, 0, 0.1127], ["Y", "2g", 0, 0, 0.3722], ["Co", "1c", 0.5, 0.5, 0], ["Ag", "1d", 0.5, 0.5, 0.5], ["Ag", "2h", 0.5, 0.5, 0.2434]], "relaxed_in": "r²SCAN", "starting_structure": "a calculated one from the Alexandria database"}, "values": {"filled_shells": {"Y 4d": {"electrons_per_atom": 2.2, "centre_eV": -1.8, "lower_mark_eV": -4.9, "upper_mark_eV": -0.3}, "Co 3d": {"electrons_per_atom": 7.8, "centre_eV": -1.9, "lower_mark_eV": -3.0, "upper_mark_eV": -1.0}, "Ag 4d": {"electrons_per_atom": 9.7, "centre_eV": -5.25, "lower_mark_eV": -5.6, "upper_mark_eV": -4.8}}, "states_at_the_fermi_level_per_eV_per_atom": 0.66, "mean_states_per_eV_per_atom_in_ranges_from_the_fermi_level": {"−1.5 to 0 eV": 0.79, "−0.3 to 0 eV": 0.7, "0 to 0.3 eV": 0.63, "0 to 1.5 eV": 0.74}, "shares_at_the_fermi_level_percent": {"Y 4d": 61, "Co 3d": 7, "Ag 4d": 4, "the rest": 28}, "states_at_the_fermi_level_per_eV_per_atom_of_its_element": {"Y 4d": 0.81, "Co 3d": 0.36, "Ag 4d": 0.068}}, "ground_state": {"method": "r²SCAN", "program": "our DFT code", "energy_above_hull_meV_per_atom": 5, "magnetic_order": "ferromagnetic", "kind_of_order_is_decided_in_this_method": false}, "notes_on_the_results": {"notes": ["Within 1.5 eV of the Fermi level the density of states, per eV and atom and averaged over about 0.1 eV, is highest (1.21) at −1.10 eV. It stays above half of that from −1.43 to −0.48 eV. Within 1.5 eV of the Fermi level it is lowest (0.40) at +1.30 eV.", "The remaining notes are on the crystal's structure and ground state.", "The magnetic order is undecided, since the lowest states are too close to rank with confidence."]}, "run_times": {"this_property": ["Our DFT code, r²SCAN single point with density of states (8 atoms, 300 k-points, 1,805-point k-mesh for the density of states, spin-polarised): 48 s on 16 vCPUs (AMD EPYC)."]}}